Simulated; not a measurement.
{"formula": "Rb3HgGe2Br9", "space_group": "P-3m1", "property": "band gap", "method": {"name": "HSE06, without phonons or spin–orbit coupling, but for the values that name the coupling", "program": "dft", "known_error": "In our tests on 31 oxides and halides of Zn, Cd, Ga, In, Ge, Sn or Sb, HSE06's gap was nearly always narrower than the measured one, by 0.55 eV on average."}, "notes": ["HSE06's band edges were sought on its k-mesh, at points where the ground state's bands lie at or near their edges, and where its own levels pointed to a narrower gap. So a place that symmetry doesn't fix is usually taken from those bands, and is only rough.", "The change that spin–orbit coupling makes to the gap is from HSE06 made self-consistent with it.", "Coordinates of k are in the reciprocal axes of the conventional cell."], "values": {"band_gap_eV": 1.04, "gap_type": "indirect", "valence_top_at": "near k = (0.15, 0.15, 0)", "conduction_bottom_at": "Γ", "least_direct_gap_eV": 1.35, "least_direct_gap_at": "Γ", "band_gap_with_spin_orbit_eV": 1.03, "least_direct_gap_with_spin_orbit_eV": 1.35}, "structure": {"cell": {"a": 7.743, "c": 9.484}, "sites": [["Rb", "1a", 0, 0, 0], ["Rb", "2d", "1/3", "2/3", 0.3354], ["Hg", "1b", 0, 0, 0.5], ["Ge", "2d", "1/3", "2/3", 0.835], ["Br", "3e", 0.5, 0, 0], ["Br", "6i", 0.1687, 0.8313, 0.6696]], "relaxed_in": "r²SCAN+rVV10", "starting_structure": "a calculated one from the Alexandria database"}, "ground_state": {"method": "r²SCAN+rVV10", "program": "dft", "energy_above_hull_meV_per_atom": 35, "band_gap_eV": 0.65, "band_gap_with_spin_orbit_eV": 0.64, "magnetic_order": "none"}, "notes_on_the_results": {"notes": ["At their nearest, the two edges' k-points lie 0.25 Å⁻¹ apart."]}, "run_times": {"this_property": ["HSE06 single point with band energies, 2 runs (15 atoms): 12 s (9 k-points, bands at 1 k-point) and 84 s (36 k-points, bands at 4 k-points) on 16 vCPUs (Intel Xeon).", "HSE06+SOC single point with band energies (15 atoms, 9 k-points, bands at 1 k-point): 69 s on 32 vCPUs (Intel Xeon).", "Together these used 62 vCPU-minutes."]}}